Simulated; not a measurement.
{"formula": "LaSnSbO6", "space_group": "P312", "property": "infrared spectrum", "method": {"name": "r²SCAN, from the harmonic vibrations at Γ and the Born charges", "program": "dft", "known_error": "In our tests of r²SCAN on 200 measured infrared and Raman lines of 41 crystals, half of the frequencies were within 1.6% and nine in ten within 7%, soft ones worst, but no intensity was compared with a measurement."}, "notes": ["By symmetry, the optical modes are 3A1, seen in Raman spectra alone; 5A2, seen in infrared spectra alone; and 8E, seen in both Raman and infrared spectra.", "Only a few kinds of bond are examined in naming a mode's motion, so it may also stretch others.", "The lines are at their harmonic, transverse frequencies. Stability away from Γ wasn't calculated. Intensities are areas, averaged over directions and for a mole of the formula as it's written. A relative one has the largest as 100, and is null where symmetry forbids the line. Brackets give the direction of the field that is absorbed. Only the main shares of the kinetic energy are given.", "The values leave out spin–orbit coupling.", "The remaining notes are on the crystal's structure and ground state.", "The gap in r²SCAN is typically 20 to 30% too narrow, by our tests."], "caution": "Some of these results are doubtful; see the notes after them.", "structure": {"cell": {"a": 5.343, "c": 5.206}, "sites": [["La", "1a", 0, 0, 0], ["Sn", "1d", "1/3", "2/3", 0.5], ["Sb", "1f", "2/3", "1/3", 0.5], ["O", "6l", 0.3731, 0.0105, 0.2858]], "relaxed_in": "r²SCAN", "starting_structure": "a calculated one, made by putting other elements into a structure from the Materials Project or the Crystallography Open Database and relaxing it with the learned potential PET-OMat"}, "values": {"infrared_active_lines": 13, "strongest_line_cm-1": 489, "its_intensity_km_per_mol": 1607, "total_intensity_km_per_mol": 6816, "highest_polar_longitudinal_frequency_cm-1": 682, "lines": [{"frequency_cm-1": 123, "symmetry": "E (⊥ c)", "relative_intensity": 24, "raman_active": true, "kinetic_energy": "La 70%"}, {"frequency_cm-1": 128, "symmetry": "A2 (∥ c)", "relative_intensity": 14, "raman_active": false, "kinetic_energy": "La 48%, O 32%, Sb 20%"}, {"frequency_cm-1": 140, "symmetry": "A2 (∥ c)", "relative_intensity": 2, "raman_active": false, "kinetic_energy": "Sn 58%, Sb 25%"}, {"frequency_cm-1": 216, "symmetry": "E (⊥ c)", "relative_intensity": 1, "raman_active": true, "kinetic_energy": "O 87%"}, {"frequency_cm-1": 272, "symmetry": "A2 (∥ c)", "relative_intensity": 4, "raman_active": false, "kinetic_energy": "O 75%"}, {"frequency_cm-1": 284, "symmetry": "E (⊥ c)", "relative_intensity": 54, "raman_active": true, "kinetic_energy": "O 72%, Sn 28%"}, {"frequency_cm-1": 306, "symmetry": "E (⊥ c)", "relative_intensity": 8, "raman_active": true, "kinetic_energy": "Sb 48%, O 30%, Sn 22%"}, {"frequency_cm-1": 328, "symmetry": "A1", "relative_intensity": null, "raman_active": true, "kinetic_energy": "O 100%"}, {"frequency_cm-1": 448, "symmetry": "E (⊥ c)", "relative_intensity": 66, "raman_active": true, "kinetic_energy": "O 95%", "motion": "stretches Sn–O"}, {"frequency_cm-1": 489, "symmetry": "E (⊥ c)", "relative_intensity": 100, "raman_active": true, "kinetic_energy": "O 93%", "motion": "stretches Sb–O"}, {"frequency_cm-1": 493, "symmetry": "A2 (∥ c)", "relative_intensity": 92, "raman_active": false, "kinetic_energy": "O 74%", "motion": "stretches Sn–O"}, {"frequency_cm-1": 519, "symmetry": "E (⊥ c)", "relative_intensity": 40, "raman_active": true, "kinetic_energy": "O 96%", "motion": "stretches Sb–O and Sn–O"}, {"frequency_cm-1": 573, "symmetry": "A2 (∥ c)", "relative_intensity": 13, "raman_active": false, "kinetic_energy": "O 93%", "motion": "stretches Sb–O"}, {"frequency_cm-1": 618, "symmetry": "A1", "relative_intensity": null, "raman_active": true, "kinetic_energy": "O 100%", "motion": "stretches Sn–O"}, {"frequency_cm-1": 627, "symmetry": "E (⊥ c)", "relative_intensity": 6, "raman_active": true, "kinetic_energy": "O 97%", "motion": "stretches Sb–O"}, {"frequency_cm-1": 671, "symmetry": "A1", "relative_intensity": null, "raman_active": true, "kinetic_energy": "O 100%", "motion": "stretches Sb–O"}]}, "ground_state": {"method": "r²SCAN", "program": "dft", "energy_above_hull_meV_per_atom": 0, "magnetic_order": "none"}, "notes_on_the_results": {"notes": ["The second strongest line, at 493 cm⁻¹, is 92% as strong as the strongest, so a small error could make them change places.", "The Born charges, as means over directions and each element's atoms, are 4.42 for La, 3.91 for Sn, 4.53 for Sb and −2.14 for O. A line's dipole needn't follow from the mean Born charges, since their principal values run from 3.04 to 4.35 for Sn and from −2.86 to −1.27 for O."]}, "run_times": {"this_property": ["r²SCAN DFPT Γ-point phonons, permittivity and Born charges with their ground state (9 atoms, 81 k-points, further k-points of its own for the field's response): 61 s on 4 vCPUs (Intel Xeon Platinum 8488C)."]}}